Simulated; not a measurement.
{"step": "TiI4* + SiH3* → TiI3* + SiH3I*", "face": "C54-TiSi₂(131)", "about": "Part of a network of reactions for the thermal atomic layer deposition of TiSi2 on itself. The slab was cut from the crystal at rev-vdW-DF2's lattice (a = 4.805, b = 8.267, c = 8.541 Å), and is 7.5 Å thick, with its lowest 50% of atoms held and Si and Ti outermost. In rev-vdW-DF2 its surface energy is 10% above that of the lowest face that was tried, (111), at chemical potentials midway between those of the film's equilibria with its two neighbouring solids. In rev-vdW-DF2's tests of this slab with Cl, CO and an adatom, a finer k-mesh than the energies' moved an energy of adsorption by up to 0.01 eV (0.8%), a wider cell (where the site was the same) by 0.008 eV (0.5%), and more held layers by 0.01 eV (0.7%), where the percentages are of those energies' mean size. By rev-vdW-DF2's static energies this ending would take up more Si even at the film's Si-poor limit, so a lone fragment here binds to a face that would probably be partly covered. The film is taken to be this form of the crystal, though it may grow in another, or be amorphous.", "method": "Plane-wave PAW DFT in our DFT code. rev-vdW-DF2 made the structures and vibrations, from starts that learned potentials proposed, and r²SCAN+rVV10, optB88-vdW and RPBE are single points on those structures. optB88-vdW is close kin to rev-vdW-DF2, so their agreement shows little, and RPBE has no dispersion, so it binds large fragments too weakly. A star marks what is adsorbed. Each fragment is alone in its cell on a clean face, where a film that grows is crowded and rough. Energies are electronic, with no zero-point energy unless they say so. The slab is Ti24Si48, with its lowest 36 atoms held, in a cell of 1.11 nm² by 25 Å, with a dipole correction. Its k-mesh is 2×2 shifted for structures and 3×3 shifted for energies, which are extrapolated from a Gaussian smearing of 0.2 eV. Each energy had a search for lower electronic states. rev-vdW-DF2's also tested for a magnet, and the other methods have spin only where it found one. Wavenumbers are with the slab held still, so by the reduced mass the stretch of a bond to one of its atoms is too low, by up to about half where that atom is much the lighter. Reactants and products are each at their lowest found, and apart, from runs that aren't among those timed here. For a metal complex that any cycle doses, a whole silane, H2, O2, O3 and N2O, that is only among the forms in which it lands from the gas. Atoms count as bonded within 1.22 times the sum of their covalent radii plus 0.1 Å, and hollows of different stacking aren't told apart.", "search": "The learned potential PET-MAD began 18 scans and 40 guesses with the bonds half made, and refined the lowest, which it also tried at 24 other places. Another learned potential climbed from 32 copies of the lowest tops. DFT tried 2 of the lowest paths, and a lower one may exist. Moves between sites and conformers are taken to be faster than the step. One calculator jumped between all these structures, which is the likely cause of any warning on its trajectory's energy.", "known_errors": ["Against 15 barriers of small molecules on Ru, Rh, Ir and NiAl, derived from measurements (three are those of functionals that match molecular beams, one of them RPBE), the mean absolute error was 0.41 eV (46% of the mean size) in rev-vdW-DF2, 0.50 (55%) in r²SCAN+rVV10, 0.35 (39%) in optB88-vdW and 0.16 (18%) in RPBE. On average rev-vdW-DF2 put the 7 from the gas 0.56 eV (77%) too low, the 5 splittings on the surface 0.29 eV (31%) too low and the 3 recombinations 0.28 eV (22%) too high. In rev-vdW-DF2, 29 differences between them of over 0.2 eV (0.87 on average) were 58% off, and 86% had the right sign. So rev-vdW-DF2 missed our pass mark (0.2 eV and 25%, with differences under 50% off and 85% right in sign). RPBE met it. Trends between faces are barely tested. No measured case had a halogen, a precursor or a large ligand, or was on Mo or a silicide.", "In all 26 whole reactions that were checked against tabulated enthalpies (of metal halides, carbonyls and RuO₄), all four methods put the way from the gaseous precursor to the film too far uphill, by a mean 1.6 to 1.9 eV a molecule (47% to 57% of the mean size). Their spread doesn't show this error, and how it's shared among the steps is unknown.", "A random 162 steps were searched again on PET-MAD alone, about three times as hard and from another seed. In rev-vdW-DF2 its top was over 0.1 eV lower (about 14% of a typical barrier) in 24, and that much higher in 11. Only 10 of the lower ones were converged saddles that lead to the products, and those were at most 0.5 eV lower.", "As a test of the program alone, VASP made r²SCAN+rVV10 single points on the same structures for 1099 steps of smaller fragments without spin. Its barriers differed from our DFT code's by a mean 0.004 eV (0.6% of their mean size), and by at most 0.03."], "outcome": "The top is a saddle that was converged on DFT's forces, with a negative curvature along its mode. DFT relaxations from its two sides gave the structures before and after it. Those could stop at 0.05 eV/Å, so either may be a shelf and no true minimum.", "top_above_the_reactants_eV": {"rev-vdW-DF2": 1.29, "r²SCAN+rVV10": 1.56, "optB88-vdW": 1.19, "RPBE": 1.21, "range": "0.37 eV, 28% of their mean size (0.37 eV without RPBE)"}, "reaction_energy_eV": {"rev-vdW-DF2": 0.52, "r²SCAN+rVV10": 0.65, "optB88-vdW": 0.43, "RPBE": 0.3, "range": "0.35 eV, 74% of their mean size (0.22 eV without RPBE)", "signs": "agree"}, "rates": {"about": "By transition-state theory, at kT/h over the highest in free energy of the top and the two sides, with no tunnelling, diffusion or count of equivalent paths. Where two fragments meet, a constant is per site, and is to be multiplied by both coverages. The adsorbate's atoms vibrate harmonically on a rigid slab, with imaginary modes and those under 50 cm⁻¹ raised to that, which understates the entropy of what is loosely bound.", "°C": [200, 300, 400], "forward": {"rev-vdW-DF2_zero_point_change_to_the_top_eV": 0.03, "rev-vdW-DF2_prefactor_over_the_top_at_300_°C_per_s": "8.4e+12", "log10_rate_constant_per_s": {"rev-vdW-DF2": [-1.1, 1.3, 3.1], "r²SCAN+rVV10": [-4.0, -1.0, 1.1], "optB88-vdW": [0.0, 2.3, 3.9], "RPBE": [-0.2, 2.1, 3.7], "range": [4.0, 3.3, 2.8], "range_without_RPBE": [4.0, 3.3, 2.8]}}, "backward": {"rev-vdW-DF2_zero_point_change_to_the_top_eV": 0.0, "rev-vdW-DF2_prefactor_over_the_top_at_300_°C_per_s": "1.8e+12", "log10_rate_constant_per_s": {"rev-vdW-DF2": [4.0, 5.5, 6.5], "r²SCAN+rVV10": [2.6, 4.3, 5.5], "optB88-vdW": [4.3, 5.7, 6.7], "RPBE": [2.6, 4.3, 5.5], "range": [1.7, 1.4, 1.2], "range_without_RPBE": [1.7, 1.4, 1.2]}}}, "in_rev-vdW-DF2": {"apart": {"TiI4*": "Ti to 2 Si and 2 Ti; I to 1 Si and 1 Ti; I to 1 Ti (×3)", "SiH3*": "Si to 3 Si and 2 Ti; H to 1 Ti (×2)", "TiI3*": "Ti to 2 Si and 3 Ti; I to 1 Si and 1 Ti; I to 1 Ti (×2)", "SiH3I*": "Si to 2 Ti; H to 1 Ti; I to 1 Ti"}, "along_the_path": {"before": {"eV_against_the_top_on_the_structures_mesh": -0.36, "parting_Ti1–I5_Å": 2.85, "forming_I5–Si6_Å": 3.53, "bonded": "Ti to 3 Si and 2 Ti; I to 1 Ti (×2); I to 2 Ti; I to 1 Si and 1 Ti; Si to 2 Si and 2 Ti; H to 1 Ti (×2)"}, "top": {"eV_against_the_top_on_the_structures_mesh": 0.0, "parting_Ti1–I5_Å": 3.04, "forming_I5–Si6_Å": 3.0, "bonded": "Ti to 3 Si and 2 Ti; I to 1 Ti (×2); I to 2 Ti; Si to 2 Ti; H to 1 Ti"}, "after": {"eV_against_the_top_on_the_structures_mesh": -0.6, "parting_Ti1–I5_Å": 4.63, "forming_I5–Si6_Å": 3.06, "bonded": "Ti to 3 Si and 2 Ti; I to 1 Ti (×2); I to 2 Si and 1 Ti; Si to 2 Ti; H to 1 Ti"}}, "at_the_top": {"bonds_to_the_slab_Å": {"Ti1–Si(s)": [2.58, 2.75, 2.88], "Ti1–Ti(s)": [3.23, 3.27], "I2–Ti(s)": [2.74], "I3–Ti(s)": [2.79, 3.2], "I5–Ti(s)": [3.02], "Si6–Ti(s)": [2.56, 2.85], "H7–Ti(s)": [1.9]}, "own_bonds_Å": {"Ti1–I2": 2.81, "Ti1–I3": 2.89, "Ti1–I4": 2.65, "Ti1–I5": 3.04, "I5–Si6": 3.0, "Si6–H7": 1.62, "Si6–H8": 1.5, "Si6–H9": 1.5}, "bader_charge_e": -0.9, "bader_charges_e": {"Ti1": 1.33, "I2": -0.51, "I3": -0.48, "I4": -0.46, "I5": -0.4, "Si6": 1.53, "H7": -0.64, "H8": -0.64, "H9": -0.63}, "work_function_eV": {"clean": 4.38, "with_it": 4.92}, "d_band_centre_of_the_bonded_atoms_when_clean_eV": 1.06, "largest_move_of_a_slab_atom_Å": 0.27, "wavenumbers_cm-1": "5 25 40 43 58 69 76 76 85 90 96 106 111 149 166 236 254 261 352 453 614 827 876 1279 1479 2090 2116", "structure_Å": "Ti1 0.00 0.00 1.79; I2 -0.73 -2.57 2.66; I3 2.72 -0.83 2.27; I4 0.39 1.92 3.57; I5 -2.98 0.34 2.31; Si6 -5.04 2.50 1.96; H7 -5.80 3.90 1.62; H8 -4.11 3.09 2.98; H9 -6.14 1.81 2.69; Si(s) 1.05 -1.13 -0.63; Si(s) -1.47 0.01 -0.54; Si(s) 0.09 1.90 0.04; Ti(s) 2.62 0.77 -0.01; Ti(s) -1.01 -2.44 -0.06; Ti(s) 3.56 -2.13 -0.53; Ti(s) -4.08 1.18 -0.38; Ti(s) -5.00 4.05 -0.09"}}, "doubts": ["Some of these results are doubtful; see the notes after them."], "notes_on_the_results": {"doubts": ["On a rigid slab the saddle has no imaginary mode, so its lowest one is left out of the rates."]}, "run_times": ["a search for a fragment's poses with the learned potential PET-MAD (77 atoms): 1,646 s on 16 vCPUs (Intel Xeon).", "a search for a step's saddles with the learned potential PET-MAD (81 atoms): 1,062 s on 16 vCPUs (Intel Xeon).", "rev-vdW-DF2 search for a saddle and its ends in our DFT code, with the learned potential PET-MAD choosing the steps (81 atoms): 574 s on 16 vCPUs (AMD EPYC).", "rev-vdW-DF2 relaxation of a slab in our DFT code (72 atoms): 31 s on 16 vCPUs (AMD EPYC).", "rev-vdW-DF2 single point on a slab in our DFT code, with a search for lower electronic states, 3 runs (72 to 81 atoms): 14 to 344 s each on 16 vCPUs (AMD EPYC).", "r²SCAN+rVV10 single point on a slab in our DFT code, with a search for lower electronic states, 2 runs (72 to 81 atoms): 104 to 146 s each on 16 vCPUs (AMD EPYC, Intel Xeon).", "optB88-vdW single point on a slab in our DFT code, with a search for lower electronic states, 2 runs (72 to 81 atoms): 31 to 57 s each on 16 vCPUs (AMD EPYC, Intel Xeon).", "RPBE single point on a slab in our DFT code, with a search for lower electronic states, 2 runs (72 to 81 atoms): 40 to 41 s each on 16 vCPUs (Intel Xeon).", "searches for saddles and their ends with a learned potential, and not DFT (81 atoms): 9 s on one shared H100.", "rev-vdW-DF2 force constants of an adsorbate by finite differences in our DFT code, 2 runs (81 atoms): 216 to 321 s each on 16 vCPUs (AMD EPYC, Intel Xeon)."]}